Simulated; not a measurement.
{"formula": "CaSb4Te7", "space_group": "P-3m1", "property": "refractive index and optical absorption", "method": {"name": "r²SCAN+rVV10 by independent particles, moved to HSE06's gap, without excitons, local fields, phonons or spin–orbit coupling", "program": "dft", "known_error": "In our test on PbTe, whose gap spin–orbit coupling nearly closes, this method falsely made it a solar cell of 28% efficiency."}, "notes": ["Local fields would lower the index and the absorption most for light polarised perpendicular to its layers. In our tests on four layered semiconductors, that index less the one within the layers was 0.2 to 0.6 too high, so a large birefringence may be half the real one, and a small one many times too small or of the wrong sign. If p, d or f levels of Sb and Te form a band edge, spin–orbit coupling mixes them, which can brighten a weak or forbidden transition, though not one that parity forbids.", "The remaining notes are on the crystal's structure and ground state.", "Without spin–orbit coupling, a narrow gap in r²SCAN+rVV10 of a compound of Sb, Te, Hg or Tl can be too wide as well as too narrow.", "With spin–orbit coupling a gap in r²SCAN+rVV10 is usually too narrow, so it needn't be nearer the real one than the gap without."], "caution": "Some of these results are doubtful; see the notes after them.", "values": {"refractive_index_at_long_wavelengths": 5.06, "electronic_permittivity": 25.6, "refractive_index_at_589_nm": 5.2, "refractive_index_at_589_nm_by_polarisation": {"across c": 4.6, "along c": 6.79}, "birefringence_at_long_wavelengths": 0.497, "birefringence_at_589_nm": 2.195, "abbe_number": null, "onset_of_direct_absorption_at_1_per_μm_eV": 0.75, "onset_above_band_gap_eV": 0.14, "onset_of_direct_absorption_at_10_per_μm_eV": 1.1, "direct_absorption_at_589_nm_per_μm": 73, "efficiency_of_an_ideal_solar_cell_0.5_μm_thick_by_direct_absorption_percent": 18.1}, "structure": {"cell": {"a": 4.317, "c": 24.433}, "sites": [["Ca", "1a", 0, 0, 0], ["Sb", "2d", "1/3", "2/3", 0.1604], ["Sb", "2d", "1/3", "2/3", 0.4197], ["Te", "1b", 0, 0, 0.5], ["Te", "2c", 0, 0, 0.2282], ["Te", "2d", "1/3", "2/3", 0.6491], ["Te", "2d", "1/3", "2/3", 0.9218]], "relaxed_in": "r²SCAN+rVV10", "starting_structure": "a calculated one, made by putting other elements into a structure from the Materials Project or the Crystallography Open Database and relaxing it with the learned potential PET-OMat"}, "ground_state": {"method": "r²SCAN+rVV10", "program": "dft", "energy_above_hull_meV_per_atom": 21, "magnetic_order": "none"}, "notes_on_the_results": {"notes": ["Spin–orbit coupling takes much of HSE06's gap, so this spectrum, which lacks it, may be far from the real one.", "Every transition is moved up by 0.16 eV, which makes the least direct gap 0.61 eV, as in HSE06. That is also its band gap.", "The transition across r²SCAN+rVV10's least direct gap, at Γ, is weak: its Kane energy 2|p|²/m is 0.46 eV, as a mean over polarisations (0.00 across c and 1.4 along c). The first transition at that point whose mean Kane energy is 1 eV or more lies 0.13 eV higher.", "The polarisations' onsets lie close together: their spread, from where one reaches 1 per μm to where all do, is 0.06 eV.", "Up to 8 eV, the mean ε₂, smoothed by 0.1 eV, has a peak of 42 at 2.4 eV.", "Light of 589 nm lies above the direct gap, so the index there is the real part of a complex one, which we haven't tested and which can change fast with the wavelength. The mean index doesn't rise from 656 nm to 486, where it is 5.85 and 3.73, so it has no Abbe number.", "Sunlight (AM1.5G) offers 61.9 mA/cm² above the band gap of 0.61 eV, of which a film 500 nm thick on a mirror, with no reflection at its front, absorbs 58.2. With only the radiative loss of a perfect absorber with that gap, a film's efficiency would be 18.1%.", "Spin–orbit coupling, which is left out, narrows the least direct gap by 0.45 eV, and may move the onsets by as much. A solar cell's efficiency could be far from this one.", "Spin–orbit coupling may invert these bands, which would make this spectrum's edge false.", "The onsets share the error of HSE06's gap. In our tests on 27 semiconductors to which it gave under 1 eV, HSE06 missed the measured gap by 0.2 eV on average."]}, "run_times": {"this_property": ["HSE06 single point with band energies (12 atoms, 98 k-points, bands at 3 k-points): 55 s on 16 vCPUs (AMD EPYC).", "r²SCAN+rVV10 single point with independent-particle optics, 2 runs (12 atoms, 144 k-points): 50 s (1 k-point for the optics, 22 empty bands) and 12 min (74 empty bands, k·p interpolation between the k-points) on 4 vCPUs (AMD EPYC).", "Together these used 66 vCPU-minutes."]}}